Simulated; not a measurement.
{"formula": "InTe", "space_group": "P6_3/mmc", "property": "electric field gradients and quadrupole couplings", "method": {"name": "r²SCAN+rVV10", "program": "dft", "known_error": "In our tests on 74 crystals, 83 quadrupole couplings of various elements lay typically 10% from the measured ones, and within 25% four times in five, though small ones can be far off."}, "notes": ["The gradients are for atoms at rest. Vzz is the tensor's principal value of largest size. A coupling is the size of eQVzz/h, for the isotope's tabulated quadrupole moment Q (Stone, IAEA, INDC(NDS)-0833, 2021).", "Spin–orbit coupling is left out, which can move the gradients at and beside In and Te. In our tests it moved some heavy elements' by next to nothing, and Bi's in Bi₂Se₃ by over half.", "The remaining notes are on the crystal's structure and ground state.", "Without spin–orbit coupling, a narrow gap in r²SCAN+rVV10 of a compound of Sb, Te, Hg or Tl can be too wide as well as too narrow.", "With spin–orbit coupling a gap in r²SCAN+rVV10 is usually too narrow, so it needn't be nearer the real one than the gap without."], "values": {"sites": {"In": {"Vzz_1e21_V_per_m2": -11.8, "asymmetry": 0.0, "Vzz_axis": "along c (towards a neighbouring In)", "isotope": "115In", "quadrupole_coupling_size_MHz": 220, "highest_NQR_line_MHz": 36.6}, "Te": {"Vzz_1e21_V_per_m2": -11.4, "asymmetry": 0.0}}}, "structure": {"cell": {"a": 4.307, "c": 17.887}, "sites": [["In", "4f", "1/3", "2/3", 0.1723], ["Te", "4f", "1/3", "2/3", 0.595]], "relaxed_in": "r²SCAN+rVV10", "starting_structure": "a calculated one from the Alexandria database"}, "ground_state": {"method": "r²SCAN+rVV10", "program": "dft", "energy_above_hull_meV_per_atom": 0, "magnetic_order": "none"}, "notes_on_the_results": {"notes": ["By Löwdin's projections, In's p orbital along the axis of Vzz holds 0.73 electrons, and the two across it 0.53 each on average. These counts move charge from anions to cations, so they compare only between sites with like neighbours, and to about 0.03 electron. In our tests an imbalance of under 0.2 electron followed the gradient poorly."]}, "run_times": {"this_property": ["r²SCAN+rVV10 single point with electric field gradients (8 atoms, 243 k-points): 14 s on 4 vCPUs (AMD EPYC).", "r²SCAN+rVV10 single point (8 atoms, 243 k-points): 17 s on 4 vCPUs (AMD EPYC).", "Together these used 2.1 vCPU-minutes."]}}